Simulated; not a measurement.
{"fragment": "MoO2I", "formula": "MoO2I", "face": "Mo(321)", "about": "Part of a network of reactions for the thermal atomic layer deposition of Mo on itself. The slab was cut from the crystal at rev-vdW-DF2's lattice (a = 3.149 Å), and is 8.2 Å thick, with its lowest 45% of atoms held. It has narrow (110) terraces, between close-packed steps. In rev-vdW-DF2's tests of this slab with Cl, CO and an adatom, a finer k-mesh than the energies' moved an energy of adsorption by up to 0.02 eV (0.9%), a wider cell (where the site was the same) by 0.010 eV (0.5%), and more held layers by 0.007 eV (0.4%), where the percentages are of those energies' mean size.", "method": "Plane-wave PAW DFT. rev-vdW-DF2 made the structures and vibrations, from starts that learned potentials proposed, and r²SCAN+rVV10, optB88-vdW and RPBE are single points on those structures. optB88-vdW is close kin to rev-vdW-DF2, so their agreement shows little, and RPBE has no dispersion, so it binds large fragments too weakly. A star marks what is adsorbed. Each fragment is alone in its cell on a clean face, where a film that grows is crowded and rough. Energies are electronic, with no zero-point energy unless they say so. The slab is Mo66, with its lowest 30 atoms held, in a cell of 1.11 nm² by 22.5 Å, with a dipole correction. Its k-mesh is 2×2 shifted for structures and 3×3 for energies, which are extrapolated from a Gaussian smearing of 0.2 eV. Each energy had a search for lower electronic states. rev-vdW-DF2's also tested for a magnet, and the other methods have spin only where it found one. Free molecules and solids were relaxed in rev-vdW-DF2 too, in cells and meshes of their own, and each method has one cutoff for them and the slab. Atoms count as bonded within 1.22 times the sum of their covalent radii plus 0.1 Å, and hollows of different stacking aren't told apart. Wavenumbers are with the slab held still, so by the reduced mass the stretch of a bond to one of its atoms is too low, by up to about half where that atom is much the lighter.", "search": "The learned potential PET-MAD relaxed 112 starts, which were made by docking it at random sites. It then tried 64 changes to the lowest. Another learned potential relaxed 144 more starts. DFT relaxed 6 of the proposed structures.", "known_errors": ["Against 9 binding energies of H, O and small molecules on Ru, Rh and Ir, derived from measurements, the mean absolute error was 0.33 eV (29% of the mean size) in rev-vdW-DF2, 0.49 (43%) in r²SCAN+rVV10, 0.33 (29%) in optB88-vdW and 0.29 (25%) in RPBE. In rev-vdW-DF2, all of them were too strong. RPBE's error is mostly that of NH₃ and two alkanes, which it binds too weakly or not at all. In rev-vdW-DF2, 7 differences between them of over 0.2 eV (0.61 on average) were 25% off, and 100% had the right sign. So rev-vdW-DF2 missed our pass mark (0.2 eV and 25%, with differences under 50% off and 85% right in sign). Trends between faces are barely tested. No measured case had a halogen, a precursor or a large ligand, or was on Mo or a compound.", "In all 26 whole reactions that were checked against tabulated enthalpies (of metal halides, carbonyls and RuO₄), all four methods put the way from the gaseous precursor to the film too far uphill, by a mean 1.6 to 1.9 eV a molecule (47% to 57% of the mean size). Their spread doesn't show this error, and how it's shared among the steps is unknown.", "A random 75 early fragments were searched again, about three times as hard and from another seed. In rev-vdW-DF2 that found a state over 0.1 eV lower (3% of a mean formation energy) in 6 of them, by at most 0.8 eV. The larger ones among them had had about 50 to 65 starts on PET-MAD, where later ones have 112."], "first_starts_that_became_something_else_on_PET-MAD": {"MoO2* + I*": 36, "MoOI* + O*": 12, "MoI* + 2 O*": 1}, "adsorption_energy_eV": {"reaction": "MoO2I(g) → MoO2I*", "unpaired_electrons_in_the_gas": 1, "rev-vdW-DF2": -6.91, "r²SCAN+rVV10": -7.42, "optB88-vdW": -6.77, "RPBE": -4.94, "range": "2.48 eV, 38% of their mean size (0.65 eV without RPBE)", "signs": "agree"}, "formation_energy_eV": {"reaction": "Mo(solid) + HI(g) + 2 H2O(g) → MoO2I* + 2.5 H2(g)", "rev-vdW-DF2": -5.15, "r²SCAN+rVV10": -5.52, "optB88-vdW": -5.33, "RPBE": -3.68, "range": "1.84 eV, 37% of their mean size (0.37 eV without RPBE)", "signs": "agree"}, "desorption": {"about": "Whole, by detailed balance with an ideal gas, assuming that every collision sticks with no barrier, on 15 sites a nm². It may react sooner. The adsorbate's atoms vibrate harmonically on a rigid slab, with imaginary modes and those under 50 cm⁻¹ raised to that, which understates the entropy of what is loosely bound.", "°C": [200, 300, 400], "rev-vdW-DF2_zero_point_change_on_adsorbing_eV": 0.02, "free_energy_of_adsorption_at_10_Pa_eV": {"rev-vdW-DF2": [-5.4, -5.09, -4.79], "r²SCAN+rVV10": [-5.91, -5.61, -5.31], "optB88-vdW": [-5.26, -4.96, -4.65], "RPBE": [-3.43, -3.12, -2.82]}, "log10_rate_constant_per_s": {"rev-vdW-DF2": [-53.8, -41.1, -32.2], "r²SCAN+rVV10": [-59.3, -45.7, -36.1], "optB88-vdW": [-52.3, -39.9, -31.2], "RPBE": [-32.8, -23.8, -17.5], "range": [26.5, 21.9, 18.6], "range_without_RPBE": [7.0, 5.8, 4.9]}}, "in_rev-vdW-DF2": {"bonded": "Mo to 5 Mo; I to 3 Mo; O to 2 Mo; O to 3 Mo", "bonds_to_the_slab_Å": {"Mo1–Mo(s)": [2.47, 2.47, 2.76, 2.84, 3.35], "I2–Mo(s)": [2.89, 3.02, 3.14], "O3–Mo(s)": [2.02, 2.1], "O4–Mo(s)": [2.04, 2.12, 2.24]}, "own_bonds_Å": {"Mo1–I2": 3.03, "Mo1–O3": 2.04, "Mo1–O4": 2.05}, "bader_charge_e": -1.91, "bader_charges_e": {"Mo1": 0.74, "I2": -0.42, "O3": -1.09, "O4": -1.14}, "work_function_eV": {"clean": 4.45, "with_it": 4.45}, "d_band_centre_of_the_bonded_atoms_when_clean_eV": -0.19, "largest_move_of_a_slab_atom_Å": 0.27, "wavenumbers_cm-1": "42 54 96 117 163 201 262 290 390 408 501 544", "poses_and_their_eV_above_it_on_the_structures_mesh": [["Mo to 5 Mo; I to 3 Mo; O to 2 Mo; O to 3 Mo", 0.0], ["Mo to 6 Mo; I to 1 Mo; O to 3 Mo; O to 2 Mo", 0.08], ["Mo to 6 Mo; I to 3 Mo; O to 3 Mo; O to 2 Mo", 0.09], ["Mo to 5 Mo; I to 3 Mo; O to 2 Mo; O to 1 Mo", 0.22]], "structure_Å": "Mo1 0.00 0.00 0.76; I2 2.69 0.72 1.96; O3 -0.18 -1.90 1.46; O4 -0.34 1.98 0.37; Mo(s) -1.58 1.14 -1.31; Mo(s) 0.48 -0.71 -1.55; Mo(s) 1.47 1.80 -0.72; Mo(s) -1.78 -1.59 0.12; Mo(s) 0.45 -3.25 0.09; Mo(s) 3.41 -0.16 -0.69; Mo(s) 4.36 2.27 -0.01; Mo(s) -0.56 3.74 -0.66"}, "doubts": ["Some of these results are doubtful; see the notes after them."], "notes_on_the_results": {"doubts": ["In DFT 2 of its 6 starts didn't stay whole, and the lowest of those became MoO2* + I*, so this minimum may be a high and short-lived one, whose energy is no guide to how strongly the face binds it."]}, "run_times": ["a search for a fragment's poses with the learned potential PET-MAD (70 atoms): 562 s on 16 vCPUs (Intel Xeon).", "relaxations with a learned potential, and not DFT (70 atoms): 21 s on one shared H100.", "rev-vdW-DF2 relaxation of a slab, 7 runs (66 to 70 atoms): 29 to 279 s each on 16 vCPUs (AMD EPYC, Intel Xeon).", "rev-vdW-DF2 single point on a slab, with a search for lower electronic states, 4 runs (66 to 70 atoms): 15 to 291 s each on 16 vCPUs (AMD EPYC).", "r²SCAN+rVV10 single point on a slab, with a search for lower electronic states, 2 runs (66 to 70 atoms): 109 to 224 s each on 16 vCPUs (AMD EPYC, Intel Xeon).", "optB88-vdW single point on a slab, with a search for lower electronic states, 2 runs (66 to 70 atoms): 31 to 38 s each on 16 vCPUs (AMD EPYC).", "RPBE single point on a slab, with a search for lower electronic states, 2 runs (66 to 70 atoms): 29 to 50 s each on 16 vCPUs (AMD EPYC).", "rev-vdW-DF2 force constants of an adsorbate by finite differences in the DFT code (70 atoms): 244 s on 16 vCPUs (AMD EPYC)."]}